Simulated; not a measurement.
{"material": "P6₃/mcm Y₅Ge₃(0001) on R-3c Ti₂O₃(0001)", "family": "joints between two conductors", "design": {"substrate": "Ti2O3", "film": "Y5Ge3", "fit": 1}, "method": "One abrupt interface between two stoichiometric slabs in vacuum, at 0 K, with the film strained to the substrate. Indices are on the axes of each space group's standard setting. Each crystal was relaxed beforehand in r²SCAN+rVV10 in VASP. The learned potential PET-MAD ranked its faces and endings, and with D3 chose the arrangement, and but for magnetic metals and some other magnets set the film's thinning and inner displacements and each slab's far face, which DFT holds as they are. r²SCAN+rVV10 in our DFT code (PAW, 480 eV, dipole correction) relaxed up to 6 Å on each side of the interface, and the same atoms of each slab alone, for up to three pairs of endings. The values are those of the pair with the highest work of separation less the cost of its two cuts, which is the potential's less what the bare slabs gain in DFT.", "check_against_measurements": {"summary": "The works were compared with published values for 30 pairs. The 6 pairs of solid elements, whose values rest on estimated surface energies, were 0.27 J/m² off (root mean square), but the 24 of a metal on a carbide, nitride or boride, mostly measured as liquid drops and then raised by 28% (the median by which the solid metals' calculated surface energies exceed their liquids' measured surface tensions), were 1.3 J/m² too high on average, and their differences hardly beat predicting none (1.15 against 1.26 J/m²). The work functions of 41 faces, nearly all of elements, were 0.31 eV off, and 0.11 eV too low on average. Works between other compounds, and the distance, are unchecked. About a fifth of the library was added after this comparison: most of its magnets, ordered alloys and semimetals, every crystal of over 24 atoms, and those with Pr, Nd or a noble gas.", "properties": {"work of separation": {"bar": "missed, with an error in a change of 1.18 J/m², against a bar of 0.45 and 1.44 for predicting no change", "least_change_taken_as_resolved": "1.45 J/m²"}, "contact potential": {"bar": "missed, with an error in a change of 0.41 eV, against a bar of 0.30 and 0.82 for predicting no change", "least_change_taken_as_resolved": "0.45 eV"}}}, "warnings": ["Nothing tests how far the two crystals would react in time, or whether this interface could be grown. Other faces, endings or oxygen contents can give very different values."], "substrate": {"formula": "Ti2O3", "space_group": "R-3c", "lattice_lengths_A": [5.09, 5.09, 13.769], "face": "(0001)", "cells_in_the_ending": 1, "outer_planes_before_relaxing": "Ti, O₃ at 1.0 Å, Ti at 2.0 Å, Ti at 2.3 Å", "on_the_relaxed_bare_face": "each element's outermost atom lies at a depth of 0.0 Å for Ti and 0.5 Å for O", "bare_work_function_eV": 3.51}, "film": {"formula": "Y5Ge3", "space_group": "P6_3/mcm", "lattice_lengths_A": [8.473, 8.473, 6.415], "face": "(0001)", "cells_in_the_ending": 1, "outer_planes_before_relaxing": "Y₂, Y₃Ge₃ at 1.6 Å", "on_the_relaxed_bare_face": "each element's outermost atom lies at a depth of 0.0 Å for Y and 1.3 Å for Ge", "note": "The lattice lengths are the unstrained crystal's, and the bare levels the strained film's.", "bare_work_function_eV": 2.36}, "fit": "1 cell of Y₅Ge₃(0001) on 3 of Ti₂O₃(0001), with [2-1-10] along [10-10], in 67.3 Å² and 122 atoms; the film is strained by +4.0% and +4.0% in the plane and −2.7% along its normal", "values": {"work_of_separation_J_per_m2": 2.77, "shortest_distance_across_A": 2.31, "contact_potential_eV": -1.15}, "standard_errors": {}, "definitions": {"work_of_separation_J_per_m2": "The energy to part the interface into two relaxed slabs, with the film still strained.", "shortest_distance_across_A": "The shortest distance between an atom of the substrate and one of the film.", "contact_potential_eV": "The film's work function less the substrate's, on the bare faces that join."}, "search": ["the learned potential PET-MAD, with D3's dispersion, relaxed 64 placings of 3 pairs of endings, and has a work of separation of 2.62 J/m² for this one", "Ti₂O₃ ends, before relaxing and in one cell of its face, in Ti, O₃ at 1.0 Å, Ti at 2.0 Å, Ti at 2.3 Å", "Y₅Ge₃ ends, before relaxing and in one cell of its face, in Y₂, Y₃Ge₃ at 1.6 Å"], "other_endings": ["in the same DFT with Y₅Ge₃ ending in Y₃Ge₃, Y₂ at 1.6 Å, which ranks 0.30 J/m² behind: contact potential +0.34 eV and work of separation 2.48 J/m², with a bare work function of 3.85 eV for Y₅Ge₃ and Y–O nearest across (its joined cell's furthest atom, of Y, moved 0.83 Å)", "in the same DFT with Y₅Ge₃ ending in Y, Y₃Ge₃ at 1.6 Å (the cut goes through a plane of Y₂, and leaves it partly filled, with Y), which ranks 0.45 J/m² behind: contact potential −0.95 eV and work of separation 2.35 J/m², with a bare work function of 2.56 eV for Y₅Ge₃ and Y–O nearest across (its joined cell's furthest atom, of O, moved 0.79 Å)"], "bonding": "shortest distance across 2.31 Å (Y–O, the film's atom first); contacts within 1.17 times their covalent radii and 0.7 Å of both atoms' shortest: Y–O 8.9 per nm² at 2.31–2.34 Å, Ge–Ti 4.5 per nm² at 2.63–2.64 Å, Y–Ti 3.0 per nm² at 2.98–3.00 Å", "structure": {"cell_A": [[0.0, 8.816, 0.0], [-7.635, -4.408, 0.0], [0.0, 0.0, 38.4]], "symbols": "Ti O O O Ti Ti O O O Ti Ti O O O Ti Ti O O O Ti Ti O O O Ti Ti O O O Ti Ti O O O Ti Ti O O O Ti Ti O O O Ti Ti O O O Ti Ti O O O Ti Ti O O O Ti Ti O O O Ti Ti O O O Ti Ti O O O Ti Ti O O O Ti Ti O O O Ti Ti O O O Ti Y Y Y Ge Ge Ge Y Y Y Y Y Ge Ge Ge Y Y Y Y Y Ge Ge Ge Y Y Y Y Y Ge Ge Ge Y Y", "substrate_atoms": 90, "positions_from_the_learned_potential_A": [[-2.54, 1.47, 6.96], [-5.89, 1.52, 7.46], [-3.46, 2.95, 7.46], [-5.92, 4.35, 7.46], [-7.63, 4.4, 8.5], [-5.09, 2.94, 8.64], [-4.29, 1.44, 9.73], [-1.64, -0.03, 9.74], [-1.7, 3.0, 9.74], [-2.55, 1.47, 10.76], [-0.0, 8.81, 11.03], [-3.35, 0.08, 12.05], [-0.94, 1.47, 12.05], [-3.35, 2.86, 12.05], [-5.09, 2.94, 13.04], [-2.54, 1.47, 13.35], [-4.29, 4.33, 14.34], [-6.69, 2.94, 14.34], [-4.29, 1.55, 14.34], [-0.01, 8.81, 15.37], [-5.1, 2.93, 15.62], [-3.36, 2.96, 16.62], [-3.43, 0.01, 16.63], [-0.83, 1.43, 16.64], [-2.54, 1.47, 17.66], [-0.01, 0.04, 17.88], [-1.77, 2.85, 19.02], [-4.12, 1.44, 19.02], [-1.73, 0.1, 19.01], [-5.23, 2.87, 19.58], [-5.09, 5.88, 6.96], [-0.8, 1.52, 7.46], [-6.0, -1.46, 7.46], [-0.83, 4.35, 7.46], [-2.54, 4.4, 8.5], [-7.63, -1.47, 8.64], [-6.84, -2.97, 9.73], [-4.19, 4.37, 9.74], [-4.24, -1.41, 9.74], [-5.09, 5.87, 10.76], [-2.55, 4.41, 11.03], [-5.89, 4.49, 12.05], [-3.49, 5.88, 12.05], [-5.89, -1.55, 12.05], [-0.0, 2.94, 13.04], [-5.09, -2.94, 13.35], [-6.83, -0.08, 14.34], [-1.6, 2.94, 14.34], [-6.83, -2.86, 14.34], [-2.54, 4.4, 15.37], [-7.63, -1.46, 15.62], [-5.89, -1.41, 16.63], [-6.02, 4.41, 16.63], [-3.36, 5.8, 16.64], [-5.09, 5.87, 17.62], [-2.59, 4.36, 17.88], [-4.19, -1.62, 18.93], [-6.68, -2.84, 18.94], [-4.38, 4.43, 18.93], [-7.61, -1.33, 19.57], [-7.63, 1.47, 6.96], [-3.35, 5.92, 7.46], [-0.91, 7.35, 7.46], [-3.37, -0.06, 7.46], [-5.09, -0.01, 8.5], [-2.54, -1.47, 8.64], [-1.75, 5.85, 9.73], [-6.74, -0.03, 9.74], [-6.79, 3.0, 9.74], [-0.0, 5.87, 10.76], [-5.09, -0.0, 11.03], [-0.8, 4.49, 12.05], [-6.03, 1.47, 12.05], [-0.8, 7.26, 12.05], [-2.54, -1.47, 13.04], [-0.0, 5.88, 13.35], [-1.74, -0.08, 14.34], [-4.15, -1.47, 14.34], [-1.74, 5.96, 14.34], [-5.09, 0.01, 15.37], [-2.54, 7.34, 15.62], [-0.81, 7.38, 16.69], [-0.9, 4.42, 16.69], [-5.91, 1.42, 16.71], [-0.0, 5.88, 17.75], [-5.03, -0.03, 17.88], [-6.97, 2.92, 19.03], [-1.59, 5.71, 19.02], [-6.7, 0.16, 19.01], [-2.42, 7.25, 19.58], [-0.01, 3.49, 31.43], [-2.07, 7.05, 31.43], [-5.57, 2.65, 31.44], [-0.0, 0.29, 31.39], [-4.83, -0.17, 31.39], [-2.82, 4.24, 31.39], [-5.1, -2.94, 30.27], [-2.55, 1.45, 30.27], [-0.0, 8.08, 28.49], [-5.72, 0.35, 28.49], [-1.93, 4.75, 28.49], [-7.63, -1.93, 28.51], [-2.94, -1.26, 28.51], [-4.7, 3.15, 28.51], [-2.55, 1.46, 26.97], [-5.09, 5.86, 26.97], [-0.0, 3.7, 25.43], [-1.88, 6.95, 25.43], [-5.76, 2.54, 25.43], [-7.63, -3.95, 25.36], [-4.69, -0.24, 25.36], [-2.95, 4.17, 25.36], [-5.1, 5.86, 23.87], [-2.55, 1.46, 23.88], [-7.62, 3.61, 22.38], [-5.78, 0.36, 22.4], [-1.88, 4.81, 22.39], [-7.63, -2.04, 22.16], [-3.02, -1.2, 22.16], [-4.6, 3.2, 22.16], [-2.54, 1.46, 20.69], [-5.09, 5.87, 20.63]], "relaxed_positions_A": [[-2.54, 1.47, 6.96], [-5.89, 1.52, 7.46], [-3.46, 2.95, 7.46], [-5.92, 4.35, 7.46], [-7.63, 4.4, 8.5], [-5.09, 2.94, 8.64], [-4.29, 1.44, 9.73], [-1.64, -0.03, 9.74], [-1.7, 3.0, 9.74], [-2.55, 1.47, 10.76], [-0.0, 8.81, 11.03], [-3.35, 0.08, 12.05], [-0.94, 1.47, 12.05], [-3.35, 2.86, 12.05], [-5.09, 2.94, 13.04], [-2.54, 1.47, 13.35], [-4.29, 4.33, 14.34], [-6.69, 2.94, 14.34], [-4.29, 1.55, 14.34], [-0.0, 8.81, 15.33], [-5.1, 2.94, 15.63], [-3.34, 2.99, 16.61], [-3.46, 0.01, 16.61], [-0.82, 1.4, 16.61], [-2.54, 1.47, 17.64], [-0.01, 0.06, 17.91], [-1.76, 2.85, 18.96], [-4.13, 1.46, 18.95], [-1.73, 0.1, 18.95], [-5.24, 2.88, 19.56], [-5.09, 5.88, 6.96], [-0.8, 1.52, 7.46], [-6.0, -1.46, 7.46], [-0.83, 4.35, 7.46], [-2.54, 4.4, 8.5], [-7.63, -1.47, 8.64], [-6.84, -2.97, 9.73], [-4.19, 4.37, 9.74], [-4.24, -1.41, 9.74], [-5.09, 5.87, 10.76], [-2.55, 4.41, 11.03], [-5.89, 4.49, 12.05], [-3.49, 5.88, 12.05], [-5.89, -1.55, 12.05], [0.0, 2.94, 13.04], [-5.09, -2.94, 13.35], [-6.83, -0.08, 14.34], [-1.6, 2.94, 14.34], [-6.83, -2.86, 14.34], [-2.54, 4.4, 15.33], [-7.63, -1.46, 15.63], [-5.89, -1.38, 16.62], [-6.04, 4.4, 16.63], [-3.33, 5.79, 16.63], [-5.08, 5.88, 17.6], [-2.58, 4.37, 17.91], [-4.19, -1.62, 18.88], [-6.69, -2.82, 18.87], [-4.39, 4.44, 18.87], [-7.61, -1.31, 19.57], [-7.63, 1.47, 6.96], [-3.35, 5.92, 7.46], [-0.91, 7.35, 7.46], [-3.37, -0.06, 7.46], [-5.09, -0.01, 8.5], [-2.54, -1.47, 8.64], [-1.75, 5.85, 9.73], [-6.74, -0.03, 9.74], [-6.79, 3.0, 9.74], [-0.0, 5.87, 10.76], [-5.09, -0.0, 11.03], [-0.8, 4.49, 12.05], [-6.03, 1.47, 12.05], [-0.8, 7.26, 12.05], [-2.54, -1.47, 13.04], [0.0, 5.88, 13.35], [-1.74, -0.08, 14.34], [-4.15, -1.47, 14.34], [-1.74, 5.96, 14.34], [-5.09, 0.01, 15.33], [-2.54, 7.35, 15.63], [-0.81, 7.41, 16.68], [-0.92, 4.4, 16.68], [-5.9, 1.4, 16.68], [0.0, 5.87, 17.73], [-5.03, -0.02, 17.91], [-6.99, 2.92, 19.01], [-1.57, 5.7, 19.02], [-6.68, 0.19, 19.02], [-2.42, 7.24, 19.57], [-0.01, 3.5, 31.36], [-2.06, 7.06, 31.35], [-5.57, 2.66, 31.36], [-0.0, 0.3, 31.31], [-4.83, -0.16, 31.32], [-2.82, 4.24, 31.31], [-5.1, -2.94, 30.2], [-2.54, 1.45, 30.2], [-0.0, 8.09, 28.41], [-5.71, 0.35, 28.41], [-1.93, 4.76, 28.41], [-7.63, -1.93, 28.43], [-2.93, -1.25, 28.44], [-4.7, 3.16, 28.44], [-2.55, 1.46, 26.89], [-5.09, 5.87, 26.89], [-0.01, 3.68, 25.34], [-1.91, 6.97, 25.34], [-5.74, 2.56, 25.34], [-7.64, -3.95, 25.29], [-4.71, -0.23, 25.29], [-2.95, 4.17, 25.29], [-5.09, 5.87, 23.8], [-2.55, 1.47, 23.81], [-7.63, 3.68, 22.32], [-5.74, 0.35, 22.33], [-1.93, 4.77, 22.33], [-7.62, -1.97, 22.12], [-2.98, -1.24, 22.12], [-4.67, 3.19, 22.12], [-2.54, 1.46, 20.63], [-5.09, 5.87, 20.58]], "largest_force_eV_per_A": 0.024}, "run_times": ["structure search with the learned potential PET-MAD and D3 (122 atoms): 472 s on 16 vCPUs (AMD EPYC).", "r²SCAN+rVV10 relaxation of a slab in our DFT code, 5 runs (32 to 122 atoms): 30 to 445 s each on 16 vCPUs (AMD EPYC).", "r²SCAN+rVV10 single point of a slab in our DFT code, 5 runs (32 to 122 atoms): 33 to 219 s each on 16 vCPUs (AMD EPYC, Intel Xeon).", "r²SCAN+rVV10 relaxation of a slab in our DFT code, 2 runs (90 to 122 atoms): 213 to 778 s each on 16 vCPUs (AMD EPYC, Intel Xeon).", "r²SCAN+rVV10 single point of a slab in our DFT code, 2 runs (90 to 122 atoms): 263 to 886 s each on 16 vCPUs (AMD EPYC)."]}